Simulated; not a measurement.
{"formula": "Li2FeF5", "space_group": "Cmcm", "property": "magnetic ground state among collinear orders", "method": {"name": "r²SCAN+U (U = 2.5 eV on Fe)", "program": "dft", "known_error": "On oxides and halides with a U in our tests, it told rightly whether a magnet has a net moment or is an antiferromagnet in 158 of 184, missed measured ordered moments by 0.3 μB on average, and gave an order to 10 of 11 that really have none. Its competing phases and elements may have used any of our builds. Put on one zero, their energies agreed within 0.13 meV per atom in nine of ten, but about one magnetic run in fifty ended in another state."}, "notes": ["The moments are spins alone, and a site's is that within a sphere whose radius is about 0.4 of its atom's shortest bond.", "A label such as F2 counts that element's sites, in the structure's order.", "In our tests on five chlorides and bromides, the gap in r²SCAN with a U was up to 1.5 eV too narrow. We have tested no fluoride, whose gap may be several eV too narrow."], "caution": "Some of these results are doubtful; see the notes after them.", "values": {"magnetic_order": "antiferromagnetic", "kind_of_order_is_decided_in_this_method": true, "net_moment_μB_per_formula_unit": 0.0, "site_moments_μB": {"Fe": [4.04, -4.04], "F2": [0.11, -0.11], "F3": [0.08, -0.08]}, "list_of_orders": [{"order": "the ground state's order (spins opposed in all of the Fe–Fe pairs at 3.83 Å, half at 5.24 Å, half at 5.46 Å and all at 6.19 Å)", "energy_meV_per_magnetic_atom": -48}, {"order": "spins opposed in all of the Fe–Fe pairs at 3.83 Å, half at 5.24 Å, half at 5.46 Å and half at 6.19 Å", "energy_meV_per_magnetic_atom": -47}, {"order": "spins opposed in all of the Fe–Fe pairs at 3.83 Å, half at 5.24 Å, half at 5.46 Å and none at 6.19 Å", "energy_meV_per_magnetic_atom": -47}, {"order": "spins opposed in none of the Fe–Fe pairs at 3.83 Å, all at 5.24 Å, none at 5.46 Å and all at 6.19 Å", "energy_meV_per_magnetic_atom": -1.3}, {"order": "parallel spins", "energy_meV_per_magnetic_atom": 0}]}, "structure": {"cell": {"a": 3.822, "b": 9.754, "c": 9.962}, "sites": [["Li", "8f", 0, 0.1339, 0.0543], ["Fe", "4c", 0, 0.812, 0.25], ["F", "4c", 0, 0.2742, 0.25], ["F", "8f", 0, 0.0474, 0.6192], ["F", "8f", 0, 0.3097, 0.5929]], "relaxed_in": "r²SCAN+U (U = 2.5 eV on Fe)", "starting_structure": "a calculated one from the Alexandria database"}, "ground_state": {"method": "r²SCAN+U", "program": "dft", "energy_above_hull_meV_per_atom": 29}, "notes_on_the_results": {"notes": ["By their coarse meshes of k-points, the list's energies can be several meV off.", "Another structure of this formula, one from the Materials Project in space group C2/c, lies 22 meV per atom below the crystal.", "Spins are opposed in all of the Fe–Fe pairs at 3.82 Å and in half at 5.24 Å. The spins form (110) layers 1.3 to 2.2 Å apart, two up and two down. The pairs that F bridges at over 140° are Fe–F–Fe at 3.82 Å (158°), all opposed.", "This is the lowest state found from ten collinear starts. The list's distances and energies, per Fe, are from rougher runs with fewer k-points, on the structure relaxed from parallel spins. With the two compared states relaxed and with the full k-points, this state lies 49 meV per Fe below parallel spins. The list leaves out further states, from −1.2 up."]}}